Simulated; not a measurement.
{"formula": "HfZr3Ru4", "space_group": "Pmmm", "property": "Mössbauer parameters", "of": {"nucleus": "99Ru"}, "method": {"name": "r²SCAN", "program": "dft", "known_error": "In our tests its isomer shifts missed 11 measured ones by 0.06 mm/s on average, of a range of 1.9."}, "notes": ["The parameters are for atoms at rest. Velocities are for the γ ray of 89.4 keV. The coupling is eQVzz, for the excited level's tabulated quadrupole moment Q of +231 mb (Stone, IAEA, INDC(NDS)-0833, 2021). A site's number counts its element's sites in the structure's order.", "The isomer shift is against Ru metal, from the density at the nucleus by a straight line that is fitted to the measured shifts of 11 sites. Four of those are complex ions, which we calculated in salts of our own choice. We haven't compared this nucleus's calculated couplings with measured ones.", "Spin–orbit coupling is left out, which can move the gradients at and beside Hf. In our tests it moved some heavy elements' by next to nothing, and Bi's in Bi₂Se₃ by over half."], "structure": {"cell": {"a": 3.253, "b": 4.596, "c": 9.202}, "sites": [["Hf", "1a", 0, 0, 0], ["Zr", "1c", 0, 0, 0.5], ["Zr", "2r", 0, 0.5, 0.249], ["Ru", "1f", 0.5, 0.5, 0], ["Ru", "1h", 0.5, 0.5, 0.5], ["Ru", "2s", 0.5, 0, 0.2482]], "relaxed_in": "r²SCAN", "starting_structure": "a calculated one from the Alexandria database"}, "values": {"sites": {"Ru1": {"isomer_shift_mm_per_s": -0.08, "quadrupole_coupling_mm_per_s": -0.08, "Vzz_1e21_V_per_m2": -1.05, "asymmetry": 0.4, "Vzz_axis": "along b"}, "Ru2": {"isomer_shift_mm_per_s": -0.04, "quadrupole_coupling_mm_per_s": 0.02, "Vzz_1e21_V_per_m2": 0.23, "asymmetry": 0.1, "Vzz_axis": "along b"}, "Ru3": {"isomer_shift_mm_per_s": -0.06, "quadrupole_coupling_mm_per_s": -0.04, "Vzz_1e21_V_per_m2": -0.52, "asymmetry": 0.65, "Vzz_axis": "along c"}}, "mean_isomer_shift_mm_per_s": -0.06}, "ground_state": {"method": "r²SCAN", "program": "dft", "energy_above_hull_meV_per_atom": 1, "magnetic_order": "none"}, "notes_on_the_results": {"notes": ["By Löwdin's projections, Ru1's d orbitals hold 7.42 electrons, and dxy + dx²−y² − (dxz + dyz)/2 − dz² is 0.00, with z along the axis of Vzz; Ru2's d orbitals hold 7.43 electrons, and dxy + dx²−y² − (dxz + dyz)/2 − dz² is 0.00, with z along the axis of Vzz; Ru3's d orbitals hold 7.43 electrons, and dxy + dx²−y² − (dxz + dyz)/2 − dz² is 0.00, with z along the axis of Vzz. These counts move charge from anions to cations, so they compare only between sites with like neighbours, and to about 0.03 electron. A positive imbalance makes Vzz more positive, but uneven p orbitals, which aren't counted, often outweigh it."]}, "run_times": {"this_property": ["r²SCAN single point with electric field gradients, 2 runs (8 atoms): 37 s (1,300 k-points) and 42 s (2,808 k-points) on 16 vCPUs (Intel Xeon).", "r²SCAN single point (8 atoms, 616 k-points): 41 s on 4 vCPUs (Intel Xeon).", "Together these used 24 vCPU-minutes."]}}